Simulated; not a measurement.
{"formula": "K2PtBr6", "space_group": "Fm-3m", "property": "spin–orbit splittings at the band edges", "method": {"name": "r²SCAN with spin–orbit coupling", "program": "dft", "known_error": "In our tests on 11 semiconductors with no atom heavier than tellurium, r²SCAN's split-off energies were typically 5% under the measured ones (in Carrier and Wei, arXiv:cond-mat/0403409), while its gaps are usually too narrow, and its spin splittings have had only one test against measurement (Sakano et al., arXiv:1205.3005)."}, "notes": ["The bands, and so the gap, were made self-consistent with spin–orbit coupling, with no atom moved.", "The crystal has an inversion, which with time reversal keeps every level twofold, so no band's spins are split.", "The remaining notes are on the crystal's structure and ground state.", "In our tests on compounds of Rh, Ir, Pd, Pt or Au with oxygen or a halogen, the gap in r²SCAN+rVV10 was typically 30 to 50% narrower than HSE06's, which may itself be too wide."], "caution": "Some of these results are doubtful; see the notes after them.", "values": {"r²SCAN_gap_without_the_coupling_eV": 1.24, "r²SCAN_gap_with_the_coupling_eV": 1.2, "valence_top_at": "Γ", "conduction_bottom_at": "X", "valence_spin_splitting_meV": 0, "valence_spin_splitting_coefficient_α_eV_Å": 0, "conduction_spin_splitting_meV": 0, "conduction_spin_splitting_coefficient_α_eV_Å": 0}, "structure": {"cell": {"a": 10.227}, "sites": [["K", "8c", 0.25, 0.25, 0.25], ["Pt", "4a", 0, 0, 0], ["Br", "24e", 0.2422, 0, 0]], "relaxed_in": "r²SCAN+rVV10", "starting_structure": "a measured one from the Crystallography Open Database"}, "ground_state": {"method": "r²SCAN+rVV10", "program": "dft", "energy_above_hull_meV_per_atom": 0, "magnetic_order": "none"}, "notes_on_the_results": {"notes": ["Without the coupling, the valence edge at Γ is a threefold level. With it, the second pair of levels there lies under 1 meV lower than the first, and the third 287 meV lower. The closest fit to one threefold level has a split-off energy of 287 meV. That doesn't count as a value, since without the coupling another level lies 472 meV lower, and the coupling here may be strong enough to mingle the two.", "Without the coupling, the conduction edge isn't a threefold level that lies clear of the other bands, so it gets no split-off energy."]}, "run_times": {"this_property": ["r²SCAN single point, 2 runs (9 atoms): 6 s (5×5×5 k-mesh) and 7 s (4×4×4 k-mesh) on 4 vCPUs (AMD EPYC).", "r²SCAN single point with band energies, 2 runs (9 atoms, 4×4×4 k-mesh): 8 s (bands at 21 k-points) and 8 s (bands at 5 k-points) on 4 vCPUs (AMD EPYC).", "r²SCAN+SOC single point with band energies (9 atoms, 4×4×4 k-mesh, with a search for the band edges over many further k-points): 7 s on 16 vCPUs (AMD EPYC).", "Together these used 3.8 vCPU-minutes."]}}